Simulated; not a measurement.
{"material": "amorphous SiO₂/largely crystalline HfO₂ with an oxide layer of Tm, at 10.9×10¹⁴ cations/cm²", "family": "thinner and thicker dipole layers between amorphous silica and largely crystalline hafnia", "design": {"dopant": "Tm", "codopant": null, "share": 50, "cations": 12}, "added_cations_1e14_per_cm2": {"Tm": 10.88}, "method": "Learned potentials made this structure. NEP89 quenched the two films, and PET-MAD relaxed them, and then, with every mass set to 25 u, melted the middle of the stack at 5000 K, held it at 3200 K for 4.5 ps, cooled it to 1400 K in 9 ps and then to 100 K, and relaxed it. r²SCAN in our DFT code at 500 eV (PAW, Γ point, dipole correction) then relaxed it for up to 12 steps, towards 0.12 eV/Å. Atoms tagged 0 stayed where the potentials put them, and those tagged 2 moved as one body. The undoped stacks' and crystalline oxides' values were calculated beforehand in our DFT code, with the same PAW files. A threshold shift is the vacuum step of a blank, which is the same stack with a layer of HfO₂, less this stack's. The learned potential is poor for open 4f shells, so it melted Lu in place of Tm, and only the DFT relaxation tells the two apart. There Tm is trivalent, with its 4f electrons held in the core, so their levels are left out of the gap. The blank's layer has as many cations as this one. What HSE06 adds to the blank is taken from a blank with eight. No cell was tested for whether bonds still join the silica to the hafnia.", "check_against_measurements": "At this dose the method failed its check. With La, Al and Y, mean shifts from the blank were 0.37 V off, where predicting no shift gives 0.29, though the three came out in the measured order. From the stack with no layer, which wasn't the check's zero, they were 0.20 V off. The measured values were interpolated or scaled from other doses, and the other elements and quantities are unchecked at this one. No measured shift was compared for Tm.", "limits": "There is no silicon channel, gate metal or fixed charge, and the layer was put at the interface by hand. The potentials have no explicit long-range electrostatics. PET-MAD's energies favour large dipoles more than r²SCAN's do, so it probably exaggerates differences between layers. The slab's free faces can set its gap. The melt's height is fixed by an assumed volume for each oxide, which the added thickness mostly repeats.", "note": "This is one small glass. Its step scatters from glass to glass by 0.6 to 1.2 V, depending on the layer, so only the mean of many is a prediction. A state's shares are as our DFT code divides it among the atoms, and another division would give other shares.", "caution": "Some of these results are doubtful; see the notes after them.", "zero_of_the_shifts": "The blank only adds HfO₂ to HfO₂, which should shift nothing, yet its vacuum step lies 0.41 ± 0.05 V from that of the stack with no layer, for an unknown cause. So the zero of these shifts is unsure by about that much, and those from the blank were mostly more negative than the measured ones. This layer's mean shift is negative from the blank and positive from the stack with no layer, so the calculation doesn't show which way it moves a threshold.", "threshold_shift_of_all_cells_V": {"mean": -0.392, "standard_error": 0.08, "cells": 128, "mean_from_the_stack_with_no_layer": 0.018}, "r2SCAN": {"vacuum_step_hafnia_less_silica_eV": -1.581, "slab_gap_eV": 3.606, "highest_filled_state_shares": {"O": 0.92, "Si": 0.01, "Hf": 0.0, "Tm": 0.07}, "lowest_empty_state_shares": {"O": 0.39, "Si": 0.0, "Hf": 0.61, "Tm": 0.0}, "threshold_shift_V": 0.182, "largest_force_left_eV_per_angstrom": 1.543, "dopants": {"Tm": {"effective_coordination_number": 4.89, "oxygen_bond_angstrom": 2.205, "share_of_its_oxygens_on_Si": 0.29, "share_of_its_oxygens_on_Hf": 0.51}}, "Si_O_Si_bridges": 44, "oxygens_on_one_Si": 8, "O_O_bonds": 0}, "structure_from_the_learned_potentials": {"cell_angstrom": [10.5, 10.5, 30.0], "elements": "O Si O O O Si Si Si Si O O Si O O Si O O Si O O O Si O O O O O Si Si Si O O O O O Si O Si O Si O O O Si Si O O O Si Si O O Si O Si O O O O O O Si O O Si O O O O O O Si Hf O O Hf O Hf O Hf O O Hf O Hf O O O O O Hf Hf Hf O O Hf O O O Hf O Hf O Hf O O O O Hf Hf Hf Hf O Hf O O O Hf O O O O O Hf O Hf O O O O Hf O O O O Hf O O O O O Hf O O Tm Tm O O Tm Tm O O O O O Tm O Tm Tm Tm Tm O Tm O Tm O O O O O O O Tm O", "tags": "000101101000011110101101111000110100010111000001100111101000011001010111222211211122221111112221221122221111221112222112212122111112211121222211111111111111111111111111111111", "positions_angstrom": [[9.705, 2.914, 5.11], [5.353, 4.503, 6.521], [2.316, 9.972, 5.635], [5.967, 3.789, 10.535], [0.91, 6.389, 7.451], [9.122, 8.263, 11.865], [5.497, 8.812, 10.696], [0.956, 6.766, 5.851], [2.947, 7.378, 11.086], [6.154, 0.969, 7.716], [7.594, 1.298, 5.548], [10.492, 2.656, 8.26], [0.578, 3.699, 7.165], [6.78, 8.635, 9.691], [4.872, 2.646, 10.906], [1.82, 7.322, 9.889], [9.582, 0.146, 9.47], [9.18, 1.547, 5.887], [4.921, 10.134, 9.997], [6.654, 5.392, 6.142], [0.955, 3.952, 11.613], [1.391, 9.585, 11.924], [1.204, 1.643, 8.638], [9.974, 1.672, 11.538], [9.106, 5.215, 15.406], [5.217, 2.028, 12.377], [8.877, 4.015, 12.092], [7.882, 5.614, 7.147], [3.874, 9.891, 6.171], [2.011, 6.292, 8.636], [8.392, 7.446, 13.037], [6.669, 6.129, 9.949], [5.508, 2.968, 6.004], [2.807, 5.89, 11.774], [10.183, 0.298, 5.537], [0.75, 9.684, 6.1], [4.953, 0.424, 5.469], [7.653, 7.328, 9.431], [9.308, 1.839, 7.485], [2.318, 4.534, 10.989], [4.614, 9.074, 19.257], [3.441, 3.41, 11.4], [0.666, 5.363, 5.028], [6.073, 1.426, 6.151], [3.725, 6.947, 6.334], [9.153, 5.271, 6.302], [5.13, 4.514, 8.142], [2.186, 4.842, 9.387], [9.996, 3.29, 11.221], [10.303, 4.247, 5.844], [4.221, 5.457, 5.876], [9.927, 3.387, 9.584], [0.668, 0.127, 9.06], [1.451, 10.152, 10.395], [6.328, 4.698, 9.268], [3.804, 10.355, 7.735], [7.492, 1.425, 10.98], [2.442, 7.147, 5.398], [4.506, 8.368, 6.096], [0.769, 9.697, 7.733], [0.193, 8.203, 5.634], [8.852, 0.638, 10.837], [5.791, 8.937, 12.243], [7.91, 7.113, 7.797], [4.909, 0.551, 8.685], [4.417, 7.59, 10.488], [7.689, 4.542, 8.368], [4.493, 1.928, 9.504], [3.37, 6.848, 7.93], [2.687, 8.614, 12.107], [8.958, 7.484, 10.401], [0.72, 1.085, 14.311], [0.89, 6.459, 24.533], [0.881, 2.457, 22.965], [0.889, 4.982, 23.149], [4.388, 1.205, 24.546], [9.674, 8.927, 21.334], [2.659, 9.872, 19.167], [2.639, 5.309, 24.965], [0.973, 2.015, 20.823], [2.553, 3.638, 17.437], [3.979, 5.956, 19.659], [6.137, 3.868, 23.439], [6.139, 0.057, 24.972], [0.886, 1.202, 24.545], [7.885, 10.236, 23.151], [1.186, 5.98, 19.464], [2.69, 3.529, 21.226], [0.848, 3.385, 19.454], [7.062, 8.875, 16.576], [4.186, 2.386, 16.894], [4.542, 2.128, 20.856], [7.888, 6.458, 24.536], [4.384, 7.706, 22.958], [0.888, 10.237, 23.144], [9.74, 4.68, 19.304], [2.636, 2.499, 24.92], [7.883, 2.458, 22.96], [1.56, 5.995, 16.375], [9.594, 10.184, 19.373], [6.14, 7.748, 24.913], [7.887, 1.207, 24.544], [4.388, 10.233, 23.157], [2.638, 3.867, 23.444], [0.96, 0.583, 19.311], [6.28, 1.226, 20.236], [2.929, 0.935, 20.743], [9.413, 6.305, 18.085], [6.137, 9.12, 23.441], [9.637, 9.123, 23.43], [0.637, 7.351, 17.421], [2.622, 4.448, 19.301], [7.862, 9.063, 19.361], [4.388, 6.453, 24.541], [2.631, 7.751, 24.911], [9.63, 2.503, 24.922], [7.883, 7.708, 22.951], [0.624, 7.445, 20.833], [9.397, 6.357, 20.761], [9.639, 5.313, 24.963], [4.387, 4.982, 23.15], [6.14, 8.841, 21.436], [9.638, 7.754, 24.901], [4.601, 7.708, 20.681], [4.384, 2.454, 22.96], [2.636, 9.119, 23.436], [2.586, 8.478, 20.967], [9.609, 3.635, 21.304], [7.232, 0.014, 14.47], [6.134, 2.054, 17.213], [7.86, 7.773, 20.87], [9.639, 0.059, 24.961], [6.138, 5.307, 24.964], [9.428, 1.157, 20.731], [8.65, 0.463, 17.779], [7.843, 2.48, 20.862], [2.633, 0.056, 24.964], [7.854, 3.806, 19.318], [7.887, 4.986, 23.148], [0.89, 7.708, 22.947], [6.134, 2.499, 24.915], [9.636, 3.87, 23.445], [6.377, 6.57, 20.347], [9.81, 8.231, 16.255], [7.691, 3.537, 16.551], [3.053, 9.809, 15.901], [2.258, 8.688, 17.548], [4.395, 3.223, 19.157], [0.699, 4.119, 16.057], [8.049, 5.269, 13.608], [6.358, 5.323, 17.236], [9.603, 1.236, 14.333], [8.636, 9.821, 11.784], [1.443, 2.571, 14.48], [6.538, 6.489, 14.763], [6.465, 10.306, 18.177], [3.91, 1.225, 15.239], [6.211, 8.648, 14.241], [3.606, 2.667, 13.759], [7.452, 1.686, 13.196], [8.05, 6.9, 16.515], [6.08, 3.616, 21.338], [5.923, 4.825, 19.327], [1.462, 0.32, 12.997], [4.786, 6.034, 15.77], [7.264, 3.374, 14.483], [3.63, 0.551, 17.761], [9.709, 3.649, 17.465], [4.241, 3.952, 15.301], [1.042, 0.055, 15.534], [0.401, 8.571, 19.194], [0.204, 8.511, 12.174], [8.916, 10.159, 15.778], [4.33, 8.162, 15.287]]}, "structure_after_r2SCAN": {"cell_angstrom": [10.5, 10.5, 30.0], "elements": "O Si O O O Si Si Si Si O O Si O O Si O O Si O O O Si O O O O O Si Si Si O O O O O Si O Si O Si O O O Si Si O O O Si Si O O Si O Si O O O O O O Si O O Si O O O O O O Si Hf O O Hf O Hf O Hf O O Hf O Hf O O O O O Hf Hf Hf O O Hf O O O Hf O Hf O Hf O O O O Hf Hf Hf Hf O Hf O O O Hf O O O O O Hf O Hf O O O O Hf O O O O Hf O O O O O Hf O O Tm Tm O O Tm Tm O O O O O Tm O Tm Tm Tm Tm O Tm O Tm O O O O O O O Tm O", "tags": "000101101000011110101101111000110100010111000001100111101000011001010111222211211122221111112221221122221111221112222112212122111112211121222211111111111111111111111111111111", "positions_angstrom": [[9.705, 2.914, 5.11], [5.353, 4.503, 6.521], [2.316, 9.972, 5.635], [5.961, 3.743, 10.551], [0.91, 6.389, 7.451], [8.892, 8.331, 11.902], [5.398, 8.864, 10.659], [0.956, 6.766, 5.851], [2.871, 7.334, 11.131], [6.154, 0.969, 7.716], [7.594, 1.298, 5.548], [10.492, 2.656, 8.26], [0.578, 3.699, 7.165], [6.59, 8.615, 9.572], [4.801, 2.595, 10.758], [1.796, 7.312, 9.896], [9.602, 0.17, 9.497], [9.18, 1.547, 5.887], [4.796, 10.199, 10.032], [6.654, 5.392, 6.142], [1.041, 3.765, 11.628], [1.239, 9.48, 11.798], [1.204, 1.643, 8.638], [9.746, 1.827, 11.503], [8.778, 4.447, 14.852], [4.899, 1.672, 12.053], [8.994, 4.492, 11.678], [7.882, 5.614, 7.147], [3.874, 9.891, 6.171], [2.011, 6.292, 8.636], [8.117, 7.678, 13.148], [6.575, 6.114, 9.926], [5.508, 2.968, 6.004], [2.759, 5.845, 11.779], [10.183, 0.298, 5.537], [0.75, 9.684, 6.1], [4.953, 0.424, 5.469], [7.539, 7.334, 9.402], [9.308, 1.839, 7.485], [2.307, 4.507, 10.966], [4.489, 8.14, 18.685], [3.469, 3.431, 11.275], [0.666, 5.363, 5.028], [6.073, 1.426, 6.151], [3.725, 6.947, 6.334], [9.153, 5.271, 6.302], [5.13, 4.514, 8.142], [2.15, 4.844, 9.381], [9.996, 3.404, 11.127], [10.303, 4.247, 5.844], [4.221, 5.457, 5.876], [9.983, 3.478, 9.508], [0.664, 0.129, 9.034], [1.473, 10.043, 10.299], [6.326, 4.66, 9.262], [3.804, 10.355, 7.735], [7.283, 1.328, 10.711], [2.442, 7.147, 5.398], [4.506, 8.368, 6.096], [0.769, 9.697, 7.733], [0.193, 8.203, 5.634], [8.742, 0.738, 10.752], [5.789, 9.08, 12.173], [7.91, 7.113, 7.797], [4.909, 0.551, 8.685], [4.354, 7.621, 10.604], [7.689, 4.542, 8.368], [4.435, 1.999, 9.307], [3.37, 6.848, 7.93], [2.51, 8.528, 12.18], [8.75, 7.556, 10.455], [0.416, 0.689, 14.16], [0.768, 5.428, 23.961], [0.76, 1.426, 22.393], [0.768, 3.951, 22.578], [4.266, 0.174, 23.974], [9.529, 7.938, 20.766], [2.572, 9.026, 18.604], [2.518, 4.277, 24.394], [0.794, 1.091, 20.25], [2.484, 2.981, 16.943], [3.894, 5.054, 19.025], [6.015, 2.837, 22.867], [6.018, -0.974, 24.4], [0.764, 0.171, 23.973], [7.764, 9.204, 22.579], [1.121, 5.047, 19.0], [2.54, 2.55, 20.708], [0.74, 2.436, 18.852], [6.846, 7.914, 16.108], [3.987, 1.666, 16.382], [4.418, 1.147, 20.29], [7.766, 5.427, 23.964], [4.262, 6.674, 22.386], [0.766, 9.206, 22.572], [9.641, 3.712, 18.729], [2.515, 1.468, 24.348], [7.761, 1.427, 22.388], [1.6, 5.353, 15.744], [9.466, 9.202, 18.857], [6.018, 6.717, 24.341], [7.765, 0.175, 23.972], [4.267, 9.202, 22.585], [2.516, 2.835, 22.872], [0.801, -0.343, 18.76], [6.154, 0.245, 19.644], [2.8, -0.022, 20.184], [9.572, 5.277, 17.379], [6.016, 8.089, 22.869], [9.515, 8.092, 22.858], [0.623, 6.597, 16.871], [2.513, 3.549, 18.809], [7.763, 7.991, 18.738], [4.266, 5.422, 23.969], [2.51, 6.72, 24.339], [9.508, 1.471, 24.35], [7.762, 6.677, 22.379], [0.522, 6.491, 20.272], [9.261, 5.398, 20.097], [9.517, 4.282, 24.392], [4.265, 3.951, 22.578], [6.021, 7.865, 20.858], [9.516, 6.722, 24.329], [4.466, 6.75, 20.097], [4.262, 1.423, 22.388], [2.514, 8.088, 22.864], [2.482, 7.538, 20.462], [9.543, 2.6, 20.74], [6.926, -0.574, 14.525], [5.914, 1.454, 16.718], [7.721, 6.774, 20.303], [9.517, -0.973, 24.389], [6.016, 4.275, 24.392], [9.277, 0.147, 20.219], [8.442, -0.439, 17.352], [7.716, 1.489, 20.284], [2.511, -0.975, 24.392], [7.759, 2.872, 18.828], [7.765, 3.954, 22.576], [0.768, 6.676, 22.375], [6.013, 1.468, 24.343], [9.514, 2.839, 22.873], [6.251, 5.59, 19.76], [9.679, 7.502, 15.933], [7.54, 2.6, 15.926], [2.863, 9.14, 15.3], [2.15, 7.971, 16.935], [4.226, 2.278, 18.659], [0.268, 3.695, 15.524], [7.505, 4.466, 13.168], [6.282, 4.512, 16.731], [9.317, 0.803, 14.236], [8.49, 9.937, 11.761], [1.147, 2.138, 14.358], [6.245, 5.775, 14.329], [6.312, 9.35, 17.64], [3.616, 0.616, 14.683], [6.148, 7.966, 13.998], [3.147, 2.161, 13.33], [6.728, 0.704, 12.843], [7.928, 6.042, 16.11], [5.96, 2.6, 20.78], [5.811, 3.825, 18.735], [1.25, 0.301, 12.739], [4.481, 5.364, 15.433], [7.0, 2.585, 13.864], [3.538, -0.262, 17.216], [9.498, 2.726, 16.907], [4.067, 3.31, 14.822], [0.79, -0.6, 15.103], [0.364, 7.658, 18.678], [0.006, 8.496, 12.11], [8.822, 9.413, 15.322], [4.174, 7.502, 14.809]]}, "notes_on_the_results": {"known_limit": "Where our DFT code holds a lanthanide's 4f shell in the core, it uses pslibrary's PAW files with an added f projector. That projector was set by agreement with VASP, so a repeat in VASP isn't wholly independent. "}, "run_times": ["melt and quench of 2 cells with the learned potential PET-MAD, 64 runs (174 atoms): 3,238 to 5,021 s each on 4 vCPUs (AMD EPYC).", "r²SCAN relaxation in our DFT code, 128 runs (174 atoms): 156 to 1,093 s each on 16 vCPUs (AMD EPYC, Intel Xeon).", "HSE06 single point in our DFT code, 4 runs (174 atoms): 609 to 1,750 s each on 16 vCPUs (AMD EPYC, Intel Xeon)."]}